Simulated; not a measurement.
{"formula": "CrTeS", "space_group": "F-43m", "property": "magnetic moments under pressure", "method": {"name": "r²SCAN, from cells of slightly less and more volume with the shape and atoms relaxed, at 0 K", "program": "dft", "known_error": "In our tests of r²SCAN on three strongly magnetic metals, the net moment's fall with pressure was within 12% of the measured one in two of them, but three times too small in YFe₂, and in 29 crystals whose d ln m/d ln V was 1 or more, another meta-GGA found no magnetic order in half, and typically differed by a factor of two in the rest."}, "notes": ["The values leave out spin–orbit coupling.", "The remaining notes are on the crystal's structure and ground state.", "Without a U, r²SCAN can turn an insulating sulfide or selenide with moments into a metal, as r²SCAN did GaV₄S₈ in our tests, though most such metals had no gap in HSE06 either.", "r²SCAN can give a metal moments that are too large, or that the real one lacks, and can choose the wrong order."], "caution": "Some of these results are doubtful; see the notes after them.", "values": {"log_moment_slope_with_log_volume": null, "hydrostatic_bulk_modulus_GPa": null}, "structure": {"cell": {"a": 10.275}, "sites": [["Cr", "16e", 0.1058, 0.1058, 0.1058], ["Te", "16e", 0.3706, 0.3706, 0.3706], ["S", "16e", 0.8807, 0.8807, 0.8807]], "relaxed_in": "r²SCAN", "starting_structure": "a calculated one from the Open Quantum Materials Database"}, "ground_state": {"method": "r²SCAN", "program": "dft", "energy_above_hull_meV_per_atom": 125, "magnetic_order": "antiferromagnetic"}, "notes_on_the_results": {"notes": ["Under pressure the cell has a strain that costs next to nothing, so no slope is given.", "Its elastic constants didn't settle whether the structure is mechanically stable, and these results are for it with its symmetry kept.", "The remaining notes are on the crystal's structure and ground state.", "In its magnetic order, a distortion strains the crystal by up to 1.1% and shifts atoms by up to 0.03 Å, which is averaged out in the structure that is given."]}, "run_times": {"this_property": ["r²SCAN relaxation in a fixed cell, 3 runs (24 atoms, 245 k-points, spin-polarised): from 1.8 min (3 steps) to 2.2 min (5 steps) on 16 vCPUs (AMD EPYC), summing to 6.1 min."]}}